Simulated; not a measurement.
{"formula": "YCoGe", "space_group": "Pnma", "property": "thermal expansion", "method": {"name": "the quasi-harmonic approximation to first order (Grüneisen's relation), by finite displacements in r²SCAN", "program": "The DFT code for the forces and stresses, with our own scripts for the phonons and their sums", "known_error": "In our test of r²SCAN on 24 metals, mostly elements, the mean coefficient near 300 K was typically 10% from the measured one, and nine in ten were within 27%, while along an axis r²SCAN and PBEsol differed by up to 7 × 10⁻⁶/K in seven metals, and by 17 in a layered one."}, "notes": ["The phonons are frozen waves at one special wavevector, in a supercell of 48 atoms, with the crystal pulled and pushed by up to 0.8%.", "The modes and the stiffness are kept as at 0 K, so above 300 K a real crystal's coefficient usually rises further than these do.", "The full quasi-harmonic approximation, which lets the crystal soften as it swells, is no surer than the first order. Here the full approximation takes each frequency as a straight line in the strain. In our test on seven cubic crystals, a fifth to a third of its rise over the first-order value came from that simplification.", "The listed modes are at the volume of 0 K, and their Grüneisen parameters are for pressure from all sides. A single mode's is less sure than a group's, above all at a low frequency.", "In a metal the axes are much less sure than their mean.", "Left out are defects, melting and other changes of phase, and any anharmonicity beyond the modes' shift with strain.", "The spins are held in their order of 0 K at every temperature, so the change of volume as that order is lost, as in Invar, is left out too, as is their heat capacity.", "Heat's excitation of an ion's low-lying d or f levels isn't calculated, so where such levels are unequally filled the axes can be far off.", "In our test of r²SCAN on magnetic metals, the mean coefficient was 1% too high for Fe, 18% too high for Co, 19% too low for Ni (against values from memory), and 2.4 times the measured one for Cr, which is near its Néel point.", "A mean coefficient is over the directions, and at one temperature unless a range is named. The bulk moduli are Reuss's bound. Those at 0 and 300 K are the static lattice's at those temperatures' volumes, so they have only the softening that comes from swelling. The modes are grouped by frequency, and their Grüneisen parameters are weighted by heat capacity. Those, the thermal pressures and any compliances are at the volume of 0 K with zero-point motion, and the mean coefficient is the thermal pressure over three times the modulus there.", "Wavevectors q are in the reciprocal axes of the conventional cell.", "The remaining notes are on the crystal's structure and ground state.", "A real form can lie above another if it is made at high pressure or temperature. DFT can also misrank two forms, as r²SCAN puts rutile above anatase, and hcp Co above bcc.", "r²SCAN puts the magnetic metals Cr, Fe and Co too low in energy beside many of their compounds, so one that has been made can seem unstable, most of all where that element is among its competing phases.", "A non-collinear magnetic order, of which none was calculated, may be lower.", "r²SCAN can give a metal moments that are too large, or that the real one lacks, and can choose the wrong order."], "caution": "Some of these results are doubtful; see the notes after them.", "structure": {"cell": {"a": 6.978, "b": 4.244, "c": 7.235}, "sites": [["Y", "4c", 0.0136, 0.25, 0.2017], ["Co", "4c", 0.3448, 0.25, 0.9374], ["Ge", "4c", 0.2041, 0.25, 0.6003]], "relaxed_in": "r²SCAN", "starting_structure": "a calculated one from the Materials Project"}, "values": {"mean_linear_expansion_at_300_K_1e-6_per_K": 12.1, "expansion_by_axis_at_300_K_1e-6_per_K": {"a": 10.6, "b": 8.8, "c": 17.0}, "thermal_pressure_by_axis_at_300_K_MPa_per_K": {"a": 3.1, "b": 3.3, "c": 3.4}, "compliances_at_0_K_per_TPa": {"S11": 6.35, "S22": 6.19, "S33": 10.3, "S12": -0.24, "S13": -2.42, "S23": -3.2}, "mean_linear_expansion_by_temperature_1e-6_per_K": {"100 K": 8.2, "200 K": 11.3, "300 K": 12.1, "400 K": 12.4, "500 K": 12.6, "700 K": 12.7, "1000 K": 12.8, "1300 K": null}, "mean_linear_expansion_from_300_to_1000_K_1e-6_per_K": 12.6, "fully_quasi_harmonic_expansion_at_300_K_1e-6_per_K": 12.8, "mean_gruneisen_parameter_at_300_K": 1.47, "mean_frequency_by_third_of_the_modes_cm-1": {"lowest": 108, "middle": 161, "highest": 211}, "gruneisen_parameter_by_third_of_the_modes": {"lowest": 1.3, "middle": 1.5, "highest": 1.6}, "part_of_mean_expansion_by_third_of_the_modes_1e-6_per_K": {"lowest": 3.7, "middle": 4.0, "highest": 4.3}, "thermal_pressure_at_300_K_MPa_per_K": 3.3, "zero_point_swelling_percent_of_volume": 0.45, "volume_at_300_K_Å3_per_atom": 18.07, "density_at_300_K_g_per_cm3": 6.75, "static_bulk_modulus_GPa": 92, "bulk_modulus_at_0_K_GPa": 90, "bulk_modulus_at_300_K_GPa": 87, "heat_capacity_at_constant_pressure_at_300_K_J_per_K_mol_atoms": 24.4, "specific_heat_at_300_K_J_per_g_K": 0.332, "electrons_part_of_heat_capacity_J_per_K_mol_atoms": 0.3, "calculated_wavevectors": [{"at": "q = (0, 1/4, 0)", "modes_as_cm-1_and_gruneisen_parameter": [[59, 1.2], [68, 0.8], [96, 1.6], [98, 1.2], [110, 0.9], [120, 1.4], [121, 2.1], [123, 1.3], [123, 1.1], [125, 1.6], [127, 1.8], [130, 1.1], [134, 1.2], [147, 1.0], [148, 1.5], [150, 1.2], [152, 1.9], [160, 1.5], [162, 1.8], [164, 1.6], [168, 1.5], [177, 1.4], [181, 1.45], [185, 1.79], [190, 1.69], [193, 2.04], [195, 1.77], [196, 1.48], [203, 1.83], [203, 1.55], [205, 1.79], [209, 1.96], [228, 1.38], [234, 1.44], [235, 1.53], [236, 1.37]]}]}, "ground_state": {"method": "r²SCAN", "program": "dft", "energy_above_hull_meV_per_atom": 26, "magnetic_order": "antiferromagnetic"}, "notes_on_the_results": {"notes": ["As a check, a set that samples the zone more coarsely (one special wavevector, in a supercell of 24 atoms) gives a mean coefficient of 11.9 × 10⁻⁶/K and a mean Grüneisen parameter of 1.45, both at 300 K. Along an axis the two sets' coefficients differ by up to 0.6 × 10⁻⁶/K. Both sets were chosen by the learned potential PET-OMat, which gives 12.5 × 10⁻⁶/K for the mean coefficient at 300 K, on a structure that the potential relaxed and DFT didn't.", "By 1300 K its length along an axis has changed by over 1.7%, beyond which this first-order theory isn't trusted. At face value, and if the crystal stays solid, its mean coefficient is 12.9 × 10⁻⁶/K at 1300 K, which isn't counted as a result.", "In the coarser set of wavevectors, the Grüneisen parameters of the groups of modes differ by up to 0.10, and their mean frequencies by up to 7%.", "No mode at these wavevectors has a negative Grüneisen parameter.", "In DFT the crystal has no imaginary mode at the wavevectors that were calculated for these numbers, near the volume that zero-point motion gives it. The electrons are smeared by 0.25 eV, which can hide an instability that comes from states near the Fermi level. The crystal is stable throughout the zone in the learned potential PET-OMat, on a structure that the potential relaxed and DFT didn't.", "A separate calculation of its harmonic spectrum, by frozen waves, found no imaginary mode at its own wavevectors.", "The remaining notes are on the crystal's structure and ground state.", "Another structure of this formula, one built by analogy with a form of CeCoGe, in space group P4/nmm, lies 19 meV per atom below the crystal.", "In its magnetic order, a distortion strains the crystal by up to 0.4% and shifts atoms by up to 0.02 Å, which is averaged out in the structure that is given."]}, "run_times": {"this_property": ["The learned potential PET-OMat, relaxation, and quasi-harmonic phonons in supercells (12-atom unit cell): 1.9 min on 4 vCPUs (AMD EPYC).", "r²SCAN single point, 144 runs (spin-polarised): from 28 s (24 atoms, 150 k-points) to 7.5 min (48 atoms, 32 k-points, 543 eV cutoff) on 16 vCPUs, summing to 6.3 h.", "Together these used 101 vCPU-hours."]}}